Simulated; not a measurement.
{"formula": "RbYMgBr6", "space_group": "P-31c", "property": "band gap", "method": {"name": "HSE06, without phonons or spin–orbit coupling, but for the values that name the coupling", "program": "dft"}, "notes": ["The change that spin–orbit coupling makes to the gap is from HSE06 made self-consistent with it."], "values": {"band_gap_eV": 5.57, "gap_type": "indirect, but nearly direct", "valence_top_at": "M", "conduction_bottom_at": "Γ", "least_direct_gap_eV": 5.58, "least_direct_gap_at": "Γ", "band_gap_with_spin_orbit_eV": 5.41, "gap_type_with_spin_orbit": "direct", "valence_top_with_spin_orbit_at": "Γ", "least_direct_gap_with_spin_orbit_eV": 5.41}, "structure": {"cell": {"a": 7.082, "c": 14.676}, "sites": [["Rb", "2b", 0, 0, 0], ["Y", "2c", "1/3", "2/3", 0.25], ["Mg", "2d", "2/3", "1/3", 0.25], ["Br", "12i", 0.0122, 0.3785, 0.6424]], "relaxed_in": "r²SCAN+rVV10", "starting_structure": "a calculated one from the Alexandria database"}, "ground_state": {"method": "r²SCAN+rVV10", "program": "dft", "energy_above_hull_meV_per_atom": 27, "band_gap_eV": 4.82, "magnetic_order": "none"}, "notes_on_the_results": {"on_the_method": {"known_error": "In our tests on ten ionic halides to which it gave 4 to 6 eV, HSE06 was 1.1 to 2.6 eV narrower than the measured band gap."}}, "run_times": {"this_property": ["HSE06 single point with band energies (18 atoms, 12 k-points, bands at 4 k-points): 30 s on 16 vCPUs (Intel Xeon).", "r²SCAN+SOC single point with band energies (18 atoms, 12 k-points, with a search for the band edges over many further k-points): 20 s on 16 vCPUs (Intel Xeon).", "HSE06+SOC single point (18 atoms, 12 k-points): 84 s on 16 vCPUs (Intel Xeon).", "r²SCAN single point, 2 runs (18 atoms): 10 s (32 k-points) and 19 s (75 k-points) on 4 vCPUs (Intel Xeon).", "r²SCAN single point with band energies (18 atoms, 32 k-points, bands at 29 k-points): 12 s on 16 vCPUs (Intel Xeon).", "r²SCAN single point with band energies (18 atoms, 32 k-points, bands at 9 k-points): 19 s on 4 vCPUs (Intel Xeon).", "Together these used 42 vCPU-minutes."]}}